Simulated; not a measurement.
{"formula": "BiPO4", "space_group": "P2_1/c", "property": "spin–orbit splittings at the band edges", "method": {"name": "r²SCAN with spin–orbit coupling", "program": "dft", "known_error": "In our tests on 11 semiconductors with no atom heavier than tellurium, r²SCAN's split-off energies were typically 5% under the measured ones (in Carrier and Wei, arXiv:cond-mat/0403409), while its gaps are usually too narrow, and its spin splittings have had only one test against measurement (Sakano et al., arXiv:1205.3005)."}, "notes": ["The bands, and so the gap, were made self-consistent with spin–orbit coupling, with no atom moved.", "The crystal has an inversion, which with time reversal keeps every level twofold, so no band's spins are split.", "Coordinates of k are in the reciprocal axes of the conventional cell.", "The remaining notes are on the crystal's structure and ground state.", "With spin–orbit coupling a gap in r²SCAN is usually too narrow, so it needn't be nearer the real one than the gap without."], "values": {"r²SCAN_gap_without_the_coupling_eV": 4.44, "r²SCAN_gap_with_the_coupling_eV": 3.74, "valence_top_at": "zone-boundary point k = (0.5, 0, 0)", "conduction_bottom_at": "near k = (0.5, 0.33, 0)", "valence_spin_splitting_meV": 0, "valence_spin_splitting_coefficient_α_eV_Å": 0, "conduction_spin_splitting_meV": 0, "conduction_spin_splitting_coefficient_α_eV_Å": 0}, "measured": ["Measured: band gap 4.49 eV (powder, diffuse reflectance).", "Measured: optical gap 3.8 eV (from a Tauc plot for an indirect gap, at an unstated temperature, by diffuse reflectance, on a powder)."], "structure": {"cell": {"a": 6.486, "b": 6.966, "c": 8.172, "beta": 126.43}, "sites": [["Bi", "4e", 0.1979, 0.1429, 0.2858], ["P", "4e", 0.315, 0.6623, 0.2018], ["O", "4e", 0.1418, 0.6577, 0.6233], ["O", "4e", 0.1814, 0.5067, 0.2393], ["O", "4e", 0.3542, 0.6014, 0.0376], ["O", "4e", 0.4072, 0.2042, 0.1155]], "relaxed_in": "r²SCAN", "starting_structure": "a calculated one from the Materials Project"}, "ground_state": {"method": "r²SCAN", "program": "dft", "energy_above_hull_meV_per_atom": 0, "magnetic_order": "none"}, "notes_on_the_results": {"notes": ["Without the coupling, neither edge is a threefold level that lies clear of the other bands, so no split-off energy is given.", "The remaining notes are on the crystal's structure and ground state.", "Without spin–orbit coupling, a wide gap in r²SCAN of an oxide of Bi is typically within about 10% of the measured edge of absorption."]}, "run_times": {"this_property": ["r²SCAN+SOC single point with band energies (24 atoms, 36 k-points, with a search for the band edges over many further k-points): 22 s on 16 vCPUs (AMD EPYC)."]}}